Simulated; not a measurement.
{"formula": "In2V0.25Ti0.75O5", "space_group": "Pnma", "property": "random alloy", "of": {"alloy": "In2V1-xTixO5", "x": 0.75}, "method": {"name": "r²SCAN+U (U = 1.4 eV on Ti and 1 eV on V) on a special quasirandom cell of 128 atoms, at 0 K and without the entropy of mixing; the gap is HSE06's without spin–orbit coupling, from that cell's highest filled level to its lowest empty one", "program": "The DFT code, and icet 4.0 for the arrangement", "known_error": "In our tests on seven magnetic oxides of Ti or V, HSE06's gap was 0.9 to 2.2 eV wider than the measured one."}, "notes": ["The gap is that of one small arrangement, whose outermost levels may lie on a few atoms, so it can differ in a larger cell.", "In our tests two codes' mixing energies differed by up to 1.3 meV per atom, which here would be 0.06 eV in the interaction parameter.", "HSE06 can hold up the moments of an open d shell, and open a false gap in a compound that is really a metal, or make a real gap far too wide.", "r²SCAN+U can choose the wrong magnetic order for an end member, or give one to a crystal that really has none.", "The cell holds only 4 V atoms, so it is a rough stand-in for a random alloy.", "The formation energy is relative to tetragonal In, Ti's fitted energy, V's fitted energy and O₂'s fitted energy.", "The TiO₂ on the hull lies 8 meV per atom below its usual form, which is in space group P4_2/mnm (COD 9001681)."], "caution": "Some of these results are doubtful; see the notes after them.", "values": {"band_gap_eV": 2.23, "mixing_energy_meV_per_atom": 0.1, "interaction_parameter_eV_per_shared_site": 0.002, "formation_energy_eV_per_atom": -2.37, "net_spin_moment_μB_per_atom": 0.03, "mean_sizes_of_spin_moments_in_atomic_spheres_μB": {"V": 0.74}, "density_g_per_cm3": 6.27, "volume_Å3_per_atom": 11.86, "volume_above_vegards_law_percent": 0.0}, "structure": {"cell": {"a": 7.268, "b": 3.495, "c": 14.945}, "sites": [["In", "4c", 0.0989, 0.25, 0.084], ["In", "4c", 0.1719, 0.25, 0.7395], [{"V": 0.25, "Ti": 0.75}, "4c", 0.1088, 0.25, 0.4227], ["O", "4c", 0.2426, 0.25, 0.3203], ["O", "4c", 0.3458, 0.25, 0.4957], ["O", "4c", 0.372, 0.25, 0.1488], ["O", "4c", 0.428, 0.25, 0.9537], ["O", "4c", 0.4384, 0.25, 0.6758]], "relaxed_in": "r²SCAN+U", "starting_structure": "one between the relaxed In2VO5 and In2TiO5, both begun in the structure of In2VO5, which is a measured one from the Crystallography Open Database"}, "ground_state": {"method": "r²SCAN+U", "program": "dft", "energy_above_hull_meV_per_atom": 2}, "notes_on_the_results": {"notes": ["The cell's spins were started in the ferromagnetic order that was found for In2VO5, with its ions' orbitals filled as in the end members. No other start was tried, so a lower state may exist, and a real alloy's spins may be disordered. The mixing energy is taken from each end member's own lowest state, which for In2TiO5 has no moments.", "A U can give moments to a compound with one d electron that really has none, as it does the metal SrVO₃, and VO₂, whose ions really pair. An end member here has similarly small moments, so the alloy's values may share that doubt.", "The structure is the supercell's average, in In2VO5's symmetry, and the atoms lie up to 0.08 Å from its sites. A learned potential took the relaxation's first steps, and DFT finished it."]}, "run_times": {"this_property": ["The learned potential PET-OMat, first guess at the structure, which DFT may not use (32 atoms): 11 s on 4 vCPUs (AMD EPYC).", "r²SCAN+U single point, 8 runs (32 atoms): from 31 s (16 k-points, spin-polarised, light settings) to 5.8 min (128 k-points, spin-polarised) on 4 vCPUs, summing to 13 min.", "r²SCAN+U single point, 12 runs (spin-polarised, light settings): from 24 s (32 atoms, 56 k-points) to 67 s (64 atoms, 28 k-points) on 16 vCPUs (AMD EPYC), summing to 7.8 min.", "r²SCAN+U search for the lowest filling of the orbitals, 3 runs (32 atoms, 10 k-points, spin-polarised, light settings): 19 s to 6.7 min each on 4 vCPUs (AMD EPYC), summing to 7.9 min.", "r²SCAN+U relaxation, 4 runs (32 atoms, spin-polarised): from 40 s to 55 s (both of those: 108 k-points, 2 steps) on 16 vCPUs (AMD EPYC), summing to 3.3 min.", "r²SCAN+U relaxation (32 atoms, 56 k-points, spin-polarised, 5 steps): 7 s on one H100 GPU.", "r²SCAN+U relaxation (32 atoms, 56 k-points, spin-polarised, 2 steps): 2.9 min on 4 vCPUs (Intel Xeon 6975P-C).", "r²SCAN+U single point with band energies (32 atoms, 108 k-points, bands at 103 k-points, spin-polarised): 2.2 min on 16 vCPUs (Intel Xeon).", "r²SCAN+U single point with band energies (32 atoms, 108 k-points, bands at 27 k-points, spin-polarised): 5 s on one H100 GPU.", "The learned potential PET-MAD, first guess at the structure, which DFT may not use (32 atoms): 17 s on 4 vCPUs (Intel Xeon).", "r²SCAN+U single point (32 atoms, 30 k-points, spin-polarised): 59 s on 4 vCPUs (Intel Xeon).", "r²SCAN+U single point, 2 runs: 13 s (32 atoms, 108 k-points) and 20 min (128 atoms, 32 k-points, spin-polarised) on 16 vCPUs (Intel Xeon).", "r²SCAN+U relaxation, 2 runs: 29 s (32 atoms, 30 k-points, 8 steps) and 19 min (128 atoms, 18 k-points, spin-polarised, 5 steps) on 16 vCPUs (Intel Xeon).", "r²SCAN+U single point with band energies, 4 runs: from 24 s (32 atoms, 108 k-points, bands at 25 k-points) to 40 min (128 atoms, 32 k-points, bands at 94 k-points, spin-polarised) on 16 vCPUs (Intel Xeon), summing to 66 min.", "The learned potential PET-OMat, relaxations of the shaken end members, with the choice of their supercell (128 atoms): 37 s on 4 vCPUs (Intel Xeon).", "icet and the learned potential PET-OMat, search for a special quasirandom structure, and its relaxation to start DFT from (128 atoms): 43 s on 4 vCPUs (Intel Xeon).", "r²SCAN+U relaxation, unconverged, 2 runs (128 atoms, 18 k-points, spin-polarised): 23 min (6 steps) and 37 min (7 steps) on 16 vCPUs (Intel Xeon).", "HSE06 single point (128 atoms, 4 k-points, spin-polarised): 9.1 min on 32 vCPUs (Intel Xeon).", "Together these used 54 vCPU-hours and 12 s of an H100.", "Its runs, timed or not, include those on its pure end members."]}}